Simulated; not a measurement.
{"formula": "TbFeO3", "space_group": "Pnma", "property": "relaxed structure and ground state", "method": {"name": "r²SCAN+D3", "program": "our DFT code", "in_general": "The crystal is relaxed with density functional theory in our DFT code, a plane-wave PAW code, using r²SCAN+D3, with spin. That is r²SCAN, a meta-GGA functional, with the D3(BJ) correction for dispersion forces. DFT starts from a learned potential's guess (PET-MAD or PET-OMat) where that lies near the starting structure, and from the starting structure too where the guess goes far. A few collinear magnetic orders are tried wherever a moment survives, and the relaxation keeps the starting symmetry unless such an order lowers it. All this is at 0 K, for perfectly ordered crystals, without zero-point energy, spin–orbit coupling or a Hubbard U. D3 adds an attraction between pairs of atoms, whose strength goes by their elements and their numbers of neighbours. It is used with Becke–Johnson damping and without its three-body term. D4 has one, but its pair terms differ too, since they depend on charges and have other fitted numbers. In the binding between layers, chains or molecules, that difference outweighed the triples in about half of 38 crystals that we compared. For some elements the pairs' strength can change abruptly with the number of neighbours, which put steps of up to 75 meV per atom in the energies of their measured crystals as we scaled the cells. Such steps turned up with Cr, Mn, Fe, Co, Ni, Ge, Mo, Tc, Ru, Pd, In, Sn, W, Re, Tl and Pb, though seldom with some of them.", "caveats": ["Holding 4f in the core leaves false steps in formation energy. Beyond La's own error against measurement, our sesquioxides in plain r²SCAN are bound too weakly by 0.4 eV for each Pr, 0.25 for Nd and 0.1 for Sm, and too strongly by up to 0.1 for Tb to Er and 0.2 for Tm.", "The steps are smaller in alloys. The energy above competing phases mostly cancels these steps. A frozen 4f shell overstates the lanthanides' contraction. In our r²SCAN tests against measured cells, insulators' volumes were typically 2% too large with Pr or Nd and 1 to 2% too small with Dy to Tm, against 0.5% too large with Y, La or Lu.", "Our PAW files hold the 4f electrons of Tb in the core, as those of a trivalent ion, so its 4f moments and levels are left out unless a method treats that shell by name."]}, "notes": ["Tb is calculated as trivalent, with its 4f electrons held in the core, so their moment and levels are left out. Its PAW file is pslibrary's, regenerated by Quantum ESPRESSO 7.5's atomic code with an added f projector that was set by agreement with VASP.", "Holding 4f in the core leaves false steps in formation energy. Beyond La's own error against measurement, our sesquioxides in plain r²SCAN are bound too weakly by 0.4 eV for each Pr, 0.25 for Nd and 0.1 for Sm, and too strongly by up to 0.1 for Tb to Er and 0.2 for Tm. Gd's and Lu's, with 4f in the valence, are 0.15 and 0.2 too weak on that scale. The steps are smaller in alloys. The energy above competing phases mostly cancels these steps. A frozen 4f shell overstates the lanthanides' contraction. In our r²SCAN tests against measured cells, insulators' volumes were typically 2% too large with Pr or Nd and 1 to 2% too small with Dy to Tm, against 0.5% too large with Y, La or Lu.", "The dispersion term of r²SCAN+D3 can change abruptly with an atom's number of neighbours. As we scaled measured crystals' cells, this put steps of up to 43 meV per atom in the energies of some with Fe. We didn't check this crystal or its elements' references for such a step. One could make its cell and energy wrong."], "structure": {"cell": {"a": 5.598, "b": 7.586, "c": 5.266}, "sites": [["Tb", "4c", 0.0697, 0.25, 0.4811], ["Fe", "4a", 0, 0, 0], ["O", "4c", 0.4638, 0.25, 0.6081], ["O", "8d", 0.1961, 0.5555, 0.6935]], "relaxed_in": "r²SCAN+D3", "starting_structure": "a measured one from the Crystallography Open Database", "before_relaxation": {"space_group": "Pnma", "cell": {"a": 5.602, "b": 7.635, "c": 5.326}, "sites": [["Tb", "4c", 0.066, 0.25, 0.4815], ["Fe", "4a", 0, 0, 0], ["O", "4c", 0.458, 0.25, 0.61], ["O", "8d", 0.194, 0.553, 0.692]]}}, "values": {"volume_Å3_per_atom": 11.18, "density_g_per_cm3": 7.8, "band_gap_eV": 1.63, "least_direct_gap_eV": 1.63, "magnetic_order_without_4f_moments": "antiferromagnetic", "net_spin_moment_without_4f_moments_μB_per_formula_unit": 0.0, "largest_atomic_spin_moment_without_4f_moments_μB": 3.79}, "measured": ["Measured at an unlisted temperature: a = 5.602 Å, b = 7.635 Å and c = 5.326 Å (Bertaut et al., Solid State Communications, 1967; COD 1008091). The relaxed volume is 1.8% smaller. In the measured cell, the relaxed fractional coordinates put every atom within 0.04 Å of its measured place."], "notes_on_the_results": {"notes": ["Relaxed TbFeO₃: space group Pnma, 20 atoms in the primitive cell, 11.18 Å³ per atom, 7.80 g/cm³", "Neighbours: Tb has 8 O at 2.24 to 2.67 Å [1 more O at 3.16 Å]. Fe has 6 O (2 at 1.99, 2 at 2.00 and 2 at 2.03 Å) [FeO₆ octahedron]. O1 has 2 Fe at 1.99 Å (145° apart) and 2 Tb at 2.24 and 2.31 Å. O2 has 2 Fe at 2.00 and 2.03 Å (145° apart) and 3 Tb (1 at 2.29, 1 at 2.49 and 1 at 2.67 Å). The shortest Tb–Fe distance is 3.07 Å, Tb–Tb 3.71 Å and Fe–Fe 3.79 Å.", "Formation energy: −2.867 eV per atom, from hcp Tb (space group P6_3/mmc), ferromagnetic bcc Fe (space group Im-3m) and O₂ molecules.", "Magnetism: antiferromagnetic, with no net moment. Spins are opposed in all of the Fe–Fe pairs at 3.79 Å and in all at 3.84 Å. The spins form alternating (110) layers, 2.3 Å apart. The pairs that O bridges at over 140° are Fe–O–Fe at 3.79 Å (145°) and 3.84 Å (145°), all opposed. The moments within atomic spheres, whose radii are about 0.4 of each atom's shortest bond and so grow with it, are Fe ±3.79 μB. Tb's 4f moment is left out, since its 4f electrons are held in the core.", "This is the lowest state found from 18 collinear starts. On the structure relaxed from parallel spins, rougher runs with fewer k-points give the states these energies in meV per Fe, by the share of Fe–Fe pairs that are opposed: this order (all at 3.81 Å, all at 3.86 Å and none at 5.29 Å), −280; half at 3.81 Å, all at 3.86 Å and none at 5.29 Å, −242; none at 3.81 Å, all at 3.86 Å and none at 5.29 Å, −201; all at 3.81 Å, half at 3.86 Å and none at 5.29 Å, −200; parallel, 0. With each relaxed and with the full k-points, this state lies 289 meV per Fe below parallel spins. The list leaves out further states, from −198 up.", "Band gap (r²SCAN+D3): 1.63 eV, direct, at the zone-boundary point k = (0, 0.5, 0.5). Here k is in the reciprocal axes of the conventional cell."]}, "run_times": {"this_calculation": ["The learned potential PET-OMat, first guess at the structure, which DFT may not use (20 atoms): 7 s on 4 vCPUs (AMD EPYC).", "Our DFT code, r²SCAN+D3 single point, 5 runs (20 atoms): from 17 s (72 k-points, light settings) to 79 s (64 k-points, spin-polarised, light settings) on 4 vCPUs, summing to 3.0 min.", "Our DFT code, r²SCAN+D3 single point, 19 runs (spin-polarised): from 7 s (20 atoms, 72 k-points, light settings) to 41 s (20 atoms, 180 k-points) on 16 vCPUs, summing to 5.6 min.", "Our DFT code, r²SCAN+D3 relaxation, 2 runs (20 atoms, spin-polarised): 42 s (54 k-points, 7 steps) and 46 s (90 k-points, 6 steps) on 16 vCPUs (AMD EPYC).", "Our DFT code, r²SCAN+D3 single point with band energies, 2 runs (20 atoms, 180 k-points, spin-polarised): 31 s (bands at 102 k-points) and 51 s (bands at 35 k-points) on 16 vCPUs.", "s-dftd3, D3 dispersion energies at several volumes (20 atoms): 1 s on 4 vCPUs (Intel Xeon).", "Together these used 2.5 vCPU-hours."]}}